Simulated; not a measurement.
{"material": "amorphous La₀.₇Ga₀.₃O₁.₅ on GaAs", "family": "amorphous insulators on silicon, germanium and other cubic channels", "design": {"channel": "GaAs", "host": "La", "guest": "Ga", "share": 0.3, "nitrogen": 0}, "what": "one periodic stack of amorphous La₀.₇Ga₀.₃O₁.₅ and GaAs(001), with two interfaces", "formula": "Ga63La35As40O87", "method": "A stack is periodic, with two abrupt interfaces on GaAs(001), and has no native oxide, interlayer, hydrogen or fixed charge. Both of the channel's faces end in Ga. The insulator has just enough extra anions to take the electrons of the faces' cut bonds. The insulator was melted and quenched between the faces by the learned potential PET-MAD, with every mass set to 25 u, under restraints that keep the channel whole, its back bonds free of anions, the anions apart and the film unpolarised. Then r²SCAN relaxed it for up to about eight steps at one k-point, with the channel's inner planes held, and lined up the two sides by the potentials at their atoms. The insulator's edges are medians over 6 cells of the glass alone, which PET-MAD quenched and r²SCAN relaxed. They are from PBE0 with 1/ε∞ of exact exchange, in one snapshot of PET-MAD's zero-point and 300 K vibrations. The channel's edges are HSE06's at r²SCAN's lattice, with the valence edge raised as spin–orbit coupling raises r²SCAN's. The code is our DFT code, but for the channel's lattice and spin–orbit shift and the glass's ε∞, which are VASP's.", "check_against_measurements": {"summary": "This method failed its check, against internal photoemission from one group on 12 channels and photoemission from seven groups on silicon. Between channels, a change in the insulator's conduction edge over the channel's valence edge was 0.68 eV off (root mean square), where 0.5 was allowed and predicting no change gives 0.70. A change of insulator was 0.69 eV off for electrons, against 0.64, and 0.87 for holes, against 0.92. Without silica, both were about twice as far off as predicting no change. Against internal photoemission, the conduction edges of insulators other than silica lay 0.5 eV too low on silicon, on average, and 0.5 eV too high on germanium. Barriers for holes were 0.7 eV too high on average, and Al₂O₃'s and HfO₂'s on silicon 0.9 to 2.3 eV too high. Nine of the alloy channels weren't compared, SiGe among them. The channel's gap, which the barrier for electrons subtracts, is unchecked, as are the density, the permittivity and the bonds.", "properties": {}}, "caveats": ["The potential feels no long-range field, and it sets where the ions near the interface end up, and so the interface's dipole. Melting eight pairs again in r²SCAN moved their mean barriers by up to 0.7 eV, and the standard errors leave that out.", "A stack has a gap if r²SCAN gives it over 0.3 eV at its one k-point. The others are averaged in, and the mean is unsound if they are the majority.", "By our own rule, a cell is partly crystallised if its cations' strongest Bragg peak is over half a perfect crystal's. Glassy ones have 0.15 to 0.4 of it, and some lie between.", "The hybrid's gaps of these glasses can miss those of real films by about 2 eV either way. Silica's is 9.9 eV against a measured 8.9 (Afanas'ev and Stesmans, 2000)."], "against_photoemission": "This very pair wasn't compared. In the check's AlLaO₃ on GaAs, the insulator's conduction edge over the channel's valence edge is 0.48 eV above one group's measured value, and the barrier for holes is 0.13 eV below what follows from that group's gap of the insulator. This design may miss by another amount.", "this_stack": {"electron_barrier_ev": 1.88, "hole_barrier_ev": 2.194, "r2scan_gap_at_one_k_point_ev": 1.889}, "mean_of_all_stacks": {"electron_barrier_ev": 1.787, "hole_barrier_ev": 2.287, "percent_with_a_gap": 100.0}, "partly_crystallised": false, "strongest_bragg_peak_of_the_cations": 0.189, "mean_atom_of_the_channel_faces": {"bonds_to_insulator_anions": 1.938, "bonds_to_insulator_cations": 0.0, "bonds_along_the_face": 0.0, "share_with_under_four_bonds": 0.062}, "largest_force_left_ev_angstrom": 0.159, "quench_ps": 14.4, "structure_from_learned_potential": {"lattice_angstrom": [[11.336, 0.0, 0.0], [0.0, 11.336, 0.0], [0.0, 0.0, 32.972]], "sites_fractional": [["Ga", 0.0021, 0.987, 0.4226], ["Ga", 0.284, 0.2824, 0.4132], ["Ga", 0.0, 0.4969, 0.4346], ["Ga", 0.2676, 0.7874, 0.4311], ["Ga", 0.4918, 0.9792, 0.4305], ["Ga", 0.7747, 0.2948, 0.4348], ["Ga", 0.488, 0.4947, 0.432], ["Ga", 0.7936, 0.7733, 0.436], ["As", 0.1196, 0.3814, 0.3863], ["As", 0.3858, 0.1194, 0.3848], ["As", 0.1324, 0.8741, 0.3814], ["As", 0.3717, 0.6315, 0.3915], ["As", 0.6288, 0.3835, 0.3885], ["As", 0.8729, 0.135, 0.391], ["As", 0.6384, 0.8715, 0.3918], ["As", 0.8857, 0.6294, 0.3891], ["Ga", 0.9981, 0.2485, 0.344], ["Ga", 0.2531, 0.004, 0.3414], ["Ga", 0.0015, 0.7485, 0.3425], ["Ga", 0.2523, 0.5068, 0.3444], ["Ga", 0.5084, 0.2543, 0.3435], ["Ga", 0.7508, 0.0037, 0.346], ["Ga", 0.5046, 0.7506, 0.3465], ["Ga", 0.755, 0.5067, 0.3449], ["As", 0.125, 0.125, 0.3008], ["As", 0.375, 0.375, 0.3008], ["As", 0.125, 0.625, 0.3008], ["As", 0.375, 0.875, 0.3008], ["As", 0.625, 0.125, 0.3008], ["As", 0.875, 0.375, 0.3008], ["As", 0.625, 0.625, 0.3008], ["As", 0.875, 0.875, 0.3008], ["Ga", 0.0, 0.0, 0.2579], ["Ga", 0.25, 0.25, 0.2579], ["Ga", 0.0, 0.5, 0.2579], ["Ga", 0.25, 0.75, 0.2579], ["Ga", 0.5, 0.0, 0.2579], ["Ga", 0.75, 0.25, 0.2579], ["Ga", 0.5, 0.5, 0.2579], ["Ga", 0.75, 0.75, 0.2579], ["As", 0.125, 0.375, 0.2149], ["As", 0.375, 0.125, 0.2149], ["As", 0.125, 0.875, 0.2149], ["As", 0.375, 0.625, 0.2149], ["As", 0.625, 0.375, 0.2149], ["As", 0.875, 0.125, 0.2149], ["As", 0.625, 0.875, 0.2149], ["As", 0.875, 0.625, 0.2149], ["Ga", 0.0, 0.25, 0.1719], ["Ga", 0.25, 0.0, 0.1719], ["Ga", 0.0, 0.75, 0.1719], ["Ga", 0.25, 0.5, 0.1719], ["Ga", 0.5, 0.25, 0.1719], ["Ga", 0.75, 0.0, 0.1719], ["Ga", 0.5, 0.75, 0.1719], ["Ga", 0.75, 0.5, 0.1719], ["As", 0.125, 0.125, 0.1289], ["As", 0.375, 0.375, 0.1289], ["As", 0.125, 0.625, 0.1289], ["As", 0.375, 0.875, 0.1289], ["As", 0.625, 0.125, 0.1289], ["As", 0.875, 0.375, 0.1289], ["As", 0.625, 0.625, 0.1289], ["As", 0.875, 0.875, 0.1289], ["Ga", 0.0031, 0.9934, 0.0846], ["Ga", 0.2516, 0.2503, 0.0849], ["Ga", 0.0033, 0.4942, 0.0868], ["Ga", 0.2529, 0.7475, 0.0841], ["Ga", 0.4995, 0.9989, 0.0865], ["Ga", 0.7589, 0.2438, 0.0856], ["Ga", 0.4991, 0.4985, 0.0845], ["Ga", 0.7476, 0.756, 0.0874], ["As", 0.1184, 0.3658, 0.0414], ["As", 0.3828, 0.1252, 0.0414], ["As", 0.1262, 0.866, 0.0384], ["As", 0.372, 0.6182, 0.0379], ["As", 0.6322, 0.3682, 0.0436], ["As", 0.8798, 0.1146, 0.04], ["As", 0.6206, 0.8745, 0.043], ["As", 0.8793, 0.6302, 0.048], ["Ga", 0.0189, 0.2183, 0.9951], ["Ga", 0.2378, 0.0164, 0.0011], ["Ga", 0.0205, 0.7039, 0.9988], ["Ga", 0.2306, 0.4957, 0.9972], ["Ga", 0.5328, 0.2266, 0.9987], ["Ga", 0.7338, 0.0065, 0.9989], ["Ga", 0.5164, 0.7347, 0.9986], ["Ga", 0.7405, 0.5221, 0.0081], ["O", 0.123, 0.6289, 0.5928], ["La", 0.372, 0.9955, 0.8085], ["O", 0.2628, 0.4154, 0.9481], ["O", 0.3843, 0.8791, 0.4516], ["O", 0.5243, 0.1463, 0.8098], ["O", 0.038, 0.3277, 0.7982], ["O", 0.2035, 0.4243, 0.6898], ["Ga", 0.5655, 0.2626, 0.8462], ["O", 0.1416, 0.9773, 0.6761], ["La", 0.7613, 0.7099, 0.9377], ["O", 0.524, 0.0931, 0.5631], ["O", 0.1496, 0.1368, 0.9769], ["O", 0.5309, 0.059, 0.4772], ["O", 0.0767, 0.3711, 0.614], ["O", 0.2845, 0.7888, 0.8951], ["La", 0.0637, 0.4404, 0.9173], ["O", 0.0369, 0.9833, 0.8683], ["O", 0.3819, 0.3669, 0.4455], ["O", 0.6549, 0.5106, 0.8939], ["O", 0.6674, 0.2158, 0.887], ["La", 0.893, 0.8394, 0.8353], ["O", 0.1428, 0.6476, 0.6937], ["O", 0.4204, 0.5752, 0.8578], ["Ga", 0.2467, 0.1494, 0.5544], ["O", 0.5543, 0.5144, 0.4821], ["O", 0.3191, 0.5117, 0.5571], ["La", 0.78, 0.6728, 0.7467], ["O", 0.2037, 0.5519, 0.7788], ["O", 0.8004, 0.0316, 0.8453], ["O", 0.3601, 0.3631, 0.6257], ["O", 0.1804, 0.8008, 0.479], ["O", 0.0944, 0.0632, 0.4612], ["O", 0.7207, 0.7987, 0.8778], ["O", 0.6714, 0.3619, 0.8176], ["O", 0.2633, 0.89, 0.7466], ["La", 0.0073, 0.5453, 0.8095], ["O", 0.4261, 0.7937, 0.8069], ["La", 0.5092, 0.266, 0.4923], ["Ga", 0.6887, 0.3108, 0.6721], ["O", 0.6725, 0.6361, 0.5616], ["Ga", 0.4982, 0.4918, 0.7402], ["O", 0.0773, 0.5552, 0.4789], ["O", 0.883, 0.4018, 0.4567], ["O", 0.3022, 0.0301, 0.5193], ["La", 0.1234, 0.4596, 0.5415], ["Ga", 0.9929, 0.2537, 0.5896], ["O", 0.9278, 0.8775, 0.6617], ["O", 0.6512, 0.1332, 0.9749], ["La", 0.4759, 0.6441, 0.5392], ["O", 0.9557, 0.7599, 0.9518], ["La", 0.7028, 0.0152, 0.779], ["O", 0.6227, 0.1712, 0.6522], ["La", 0.2662, 0.3561, 0.8209], ["O", 0.2563, 0.085, 0.6047], ["La", 0.6916, 0.2164, 0.5813], ["O", 0.0591, 0.9484, 0.5346], ["La", 0.76, 0.4967, 0.5155], ["O", 0.0714, 0.22, 0.7102], ["La", 0.9043, 0.1008, 0.6933], ["O", 0.8246, 0.5, 0.9605], ["La", 0.4956, 0.2066, 0.7369], ["O", 0.4862, 0.3031, 0.9526], ["O", 0.4114, 0.3785, 0.7661], ["O", 0.9523, 0.2683, 0.9471], ["O", 0.7913, 0.6993, 0.4862], ["O", 0.6769, 0.7299, 0.6875], ["O", 0.4227, 0.3151, 0.8699], ["Ga", 0.2911, 0.9727, 0.6986], ["O", 0.3341, 0.2748, 0.5367], ["La", 0.9239, 0.1293, 0.5069], ["Ga", 0.7551, 0.4592, 0.8533], ["O", 0.5056, 0.7911, 0.9456], ["O", 0.6054, 0.4016, 0.7098], ["O", 0.7039, 0.3905, 0.6241], ["La", 0.6614, 0.0081, 0.8984], ["La", 0.2159, 0.2341, 0.6573], ["O", 0.5823, 0.6101, 0.7647], ["La", 0.9917, 0.4583, 0.678], ["O", 0.4536, 0.9898, 0.8823], ["O", 0.3999, 0.8763, 0.6721], ["La", 0.306, 0.2034, 0.9253], ["O", 0.559, 0.3683, 0.5531], ["Ga", 0.7633, 0.8611, 0.6689], ["O", 0.8001, 0.5868, 0.8216], ["Ga", 0.3952, 0.8825, 0.9196], ["La", 0.2905, 0.5663, 0.6338], ["La", 0.4763, 0.7885, 0.7324], ["O", 0.9383, 0.1215, 0.7737], ["O", 0.7169, 0.2597, 0.4859], ["O", 0.2928, 0.9782, 0.9493], ["La", 0.9759, 0.167, 0.8538], ["O", 0.8449, 0.3048, 0.69], ["La", 0.6576, 0.5862, 0.6311], ["Ga", 0.4063, 0.376, 0.5736], ["O", 0.698, 0.1842, 0.7393], ["Ga", 0.464, 0.9911, 0.523], ["O", 0.0475, 0.7247, 0.8607], ["O", 0.0947, 0.2121, 0.5452], ["O", 0.708, 0.8119, 0.7914], ["Ga", 0.9593, 0.6424, 0.596], ["O", 0.1573, 0.4987, 0.8589], ["O", 0.8725, 0.2914, 0.5549], ["O", 0.6213, 0.6146, 0.9837], ["La", 0.7241, 0.8586, 0.5578], ["O", 0.7988, 0.0455, 0.5482], ["O", 0.9349, 0.558, 0.5472], ["La", 0.0736, 0.8176, 0.7187], ["O", 0.1188, 0.5951, 0.974], ["O", 0.9636, 0.7484, 0.7737], ["O", 0.8897, 0.3874, 0.8735], ["Ga", 0.1751, 0.9583, 0.4949], ["Ga", 0.2373, 0.5447, 0.7253], ["O", 0.9761, 0.1288, 0.6244], ["O", 0.9071, 0.5021, 0.7427], ["O", 0.3918, 0.5878, 0.7105], ["La", 0.2628, 0.6809, 0.8369], ["La", 0.0565, 0.9427, 0.6077], ["O", 0.7763, 0.9465, 0.7169], ["La", 0.1018, 0.8564, 0.9154], ["O", 0.2285, 0.1591, 0.7885], ["O", 0.1588, 0.256, 0.8828], ["O", 0.9062, 0.8867, 0.4541], ["La", 0.4571, 0.4854, 0.9175], ["O", 0.6739, 0.9064, 0.6245], ["O", 0.502, 0.9866, 0.7533], ["O", 0.5155, 0.8475, 0.5395], ["O", 0.4675, 0.6279, 0.6097], ["La", 0.5906, 0.6836, 0.8342], ["La", 0.8172, 0.3264, 0.7642], ["La", 0.7538, 0.3199, 0.9381], ["O", 0.3651, 0.1177, 0.6887], ["O", 0.8804, 0.5959, 0.6411], ["La", 0.9938, 0.7437, 0.5069], ["Ga", 0.0856, 0.1991, 0.7649], ["O", 0.7611, 0.9227, 0.9528], ["La", 0.4872, 0.0206, 0.6314], ["O", 0.9191, 0.791, 0.5759]]}, "structure_after_r2scan": {"lattice_angstrom": [[11.336, 0.0, 0.0], [0.0, 11.336, 0.0], [0.0, 0.0, 32.972]], "sites_fractional": [["Ga", 0.991, 0.9862, 0.4228], ["Ga", 0.2787, 0.2775, 0.4142], ["Ga", 0.9898, 0.4939, 0.4358], ["Ga", 0.2573, 0.7862, 0.4319], ["Ga", 0.4839, 0.9757, 0.4315], ["Ga", 0.7651, 0.293, 0.4324], ["Ga", 0.4827, 0.4895, 0.4335], ["Ga", 0.7836, 0.7711, 0.4363], ["As", 0.1161, 0.3806, 0.3871], ["As", 0.3818, 0.1167, 0.3847], ["As", 0.1262, 0.8755, 0.3817], ["As", 0.3665, 0.6291, 0.3927], ["As", 0.6231, 0.386, 0.3871], ["As", 0.8673, 0.1346, 0.3896], ["As", 0.6324, 0.8711, 0.3918], ["As", 0.8808, 0.6287, 0.3892], ["Ga", 0.9973, 0.2473, 0.3444], ["Ga", 0.2502, 0.0016, 0.3416], ["Ga", 0.9991, 0.7466, 0.343], ["Ga", 0.2508, 0.5047, 0.3452], ["Ga", 0.5057, 0.2525, 0.3438], ["Ga", 0.7481, 0.0014, 0.3461], ["Ga", 0.501, 0.7481, 0.3474], ["Ga", 0.7539, 0.5062, 0.3447], ["As", 0.125, 0.125, 0.3008], ["As", 0.375, 0.375, 0.3008], ["As", 0.125, 0.625, 0.3008], ["As", 0.375, 0.875, 0.3008], ["As", 0.625, 0.125, 0.3008], ["As", 0.875, 0.375, 0.3008], ["As", 0.625, 0.625, 0.3008], ["As", 0.875, 0.875, 0.3008], ["Ga", 0.0, 0.0, 0.2579], ["Ga", 0.25, 0.25, 0.2579], ["Ga", 0.0, 0.5, 0.2579], ["Ga", 0.25, 0.75, 0.2579], ["Ga", 0.5, 0.0, 0.2579], ["Ga", 0.75, 0.25, 0.2579], ["Ga", 0.5, 0.5, 0.2579], ["Ga", 0.75, 0.75, 0.2579], ["As", 0.125, 0.375, 0.2149], ["As", 0.375, 0.125, 0.2149], ["As", 0.125, 0.875, 0.2149], ["As", 0.375, 0.625, 0.2149], ["As", 0.625, 0.375, 0.2149], ["As", 0.875, 0.125, 0.2149], ["As", 0.625, 0.875, 0.2149], ["As", 0.875, 0.625, 0.2149], ["Ga", 0.0, 0.25, 0.1719], ["Ga", 0.25, 0.0, 0.1719], ["Ga", 0.0, 0.75, 0.1719], ["Ga", 0.25, 0.5, 0.1719], ["Ga", 0.5, 0.25, 0.1719], ["Ga", 0.75, 0.0, 0.1719], ["Ga", 0.5, 0.75, 0.1719], ["Ga", 0.75, 0.5, 0.1719], ["As", 0.125, 0.125, 0.1289], ["As", 0.375, 0.375, 0.1289], ["As", 0.125, 0.625, 0.1289], ["As", 0.375, 0.875, 0.1289], ["As", 0.625, 0.125, 0.1289], ["As", 0.875, 0.375, 0.1289], ["As", 0.625, 0.625, 0.1289], ["As", 0.875, 0.875, 0.1289], ["Ga", 0.0037, 0.9938, 0.0839], ["Ga", 0.2475, 0.2528, 0.085], ["Ga", 0.001, 0.4954, 0.0866], ["Ga", 0.2528, 0.748, 0.084], ["Ga", 0.4956, 0.0018, 0.0862], ["Ga", 0.7577, 0.2451, 0.0853], ["Ga", 0.5003, 0.4976, 0.0849], ["Ga", 0.744, 0.7586, 0.087], ["As", 0.1082, 0.3606, 0.0411], ["As", 0.3784, 0.1317, 0.0418], ["As", 0.1312, 0.8704, 0.0378], ["As", 0.3685, 0.6126, 0.0396], ["As", 0.6359, 0.3748, 0.0435], ["As", 0.8733, 0.1112, 0.0401], ["As", 0.6122, 0.8748, 0.0424], ["As", 0.88, 0.6357, 0.049], ["Ga", 0.0054, 0.2119, 0.9925], ["Ga", 0.2416, 0.0216, 0.9984], ["Ga", 0.0182, 0.7143, 0.9999], ["Ga", 0.2186, 0.4979, 0.9999], ["Ga", 0.5263, 0.237, 0.0002], ["Ga", 0.7215, 0.0108, 0.9985], ["Ga", 0.5077, 0.7302, 0.9992], ["Ga", 0.7457, 0.53, 0.0074], ["O", 0.1066, 0.6261, 0.5942], ["La", 0.3345, 0.9938, 0.8111], ["O", 0.2479, 0.4231, 0.95], ["O", 0.3796, 0.871, 0.4512], ["O", 0.4819, 0.154, 0.8144], ["O", 0.0191, 0.3329, 0.8015], ["O", 0.1881, 0.4246, 0.6906], ["Ga", 0.5353, 0.2736, 0.8476], ["O", 0.0969, 0.9884, 0.6768], ["La", 0.76, 0.7156, 0.9347], ["O", 0.5001, 0.0948, 0.5634], ["O", 0.1351, 0.1274, 0.9744], ["O", 0.5173, 0.053, 0.479], ["O", 0.0465, 0.3734, 0.6142], ["O", 0.2512, 0.8334, 0.8889], ["La", 0.0377, 0.4496, 0.9214], ["O", 0.0054, 0.0057, 0.8662], ["O", 0.3811, 0.3588, 0.4453], ["O", 0.6362, 0.5197, 0.8978], ["O", 0.6389, 0.2259, 0.8882], ["La", 0.8706, 0.8626, 0.8297], ["O", 0.1094, 0.6387, 0.6946], ["O", 0.3933, 0.6046, 0.865], ["Ga", 0.2216, 0.1499, 0.5533], ["O", 0.5472, 0.5059, 0.4837], ["O", 0.306, 0.512, 0.5567], ["La", 0.7403, 0.6672, 0.7487], ["O", 0.1699, 0.5576, 0.7807], ["O", 0.7701, 0.0521, 0.8402], ["O", 0.3323, 0.3627, 0.6246], ["O", 0.1644, 0.802, 0.4781], ["O", 0.075, 0.0644, 0.4626], ["O", 0.7164, 0.813, 0.8768], ["O", 0.6414, 0.3705, 0.8193], ["O", 0.2167, 0.8974, 0.7472], ["La", 0.9734, 0.5523, 0.8106], ["O", 0.3834, 0.7975, 0.8041], ["La", 0.5002, 0.2574, 0.4957], ["Ga", 0.6502, 0.3012, 0.6821], ["O", 0.6593, 0.6268, 0.5644], ["Ga", 0.4731, 0.5043, 0.7412], ["O", 0.0657, 0.5524, 0.4799], ["O", 0.8723, 0.397, 0.4561], ["O", 0.2829, 0.0307, 0.5188], ["La", 0.1124, 0.4579, 0.5426], ["Ga", 0.9614, 0.2603, 0.5883], ["O", 0.8905, 0.8798, 0.6638], ["O", 0.6427, 0.1413, 0.9761], ["La", 0.4656, 0.6383, 0.5417], ["O", 0.9494, 0.7692, 0.9537], ["La", 0.657, 0.0331, 0.7762], ["O", 0.5718, 0.1755, 0.6554], ["La", 0.2374, 0.369, 0.8246], ["O", 0.2272, 0.0851, 0.6037], ["La", 0.6714, 0.2076, 0.59], ["O", 0.0419, 0.9414, 0.5353], ["La", 0.748, 0.4876, 0.5185], ["O", 0.0509, 0.2391, 0.7101], ["La", 0.8983, 0.0968, 0.6941], ["O", 0.8286, 0.5054, 0.9593], ["La", 0.426, 0.2138, 0.742], ["O", 0.482, 0.3233, 0.956], ["O", 0.3805, 0.3983, 0.7686], ["O", 0.9321, 0.2665, 0.9462], ["O", 0.7799, 0.6965, 0.4859], ["O", 0.6472, 0.7395, 0.6897], ["O", 0.3981, 0.3315, 0.8729], ["Ga", 0.2467, 0.9779, 0.6993], ["O", 0.3082, 0.2771, 0.5364], ["La", 0.8929, 0.1292, 0.5064], ["Ga", 0.7229, 0.472, 0.8535], ["O", 0.4577, 0.7564, 0.9461], ["O", 0.5858, 0.445, 0.7055], ["O", 0.6878, 0.3746, 0.6315], ["La", 0.6508, 0.0162, 0.8966], ["La", 0.1872, 0.2404, 0.654], ["O", 0.5456, 0.6238, 0.7694], ["La", 0.9648, 0.4495, 0.6809], ["O", 0.4715, 0.9381, 0.8761], ["O", 0.3543, 0.8796, 0.6728], ["La", 0.2937, 0.2292, 0.9274], ["O", 0.5431, 0.3599, 0.5563], ["Ga", 0.7256, 0.8745, 0.6713], ["O", 0.7665, 0.6, 0.8227], ["Ga", 0.3822, 0.8769, 0.9181], ["La", 0.2709, 0.5674, 0.6359], ["La", 0.4397, 0.795, 0.7323], ["O", 0.9166, 0.1344, 0.7714], ["O", 0.706, 0.2442, 0.4815], ["O", 0.3173, 0.9997, 0.9487], ["La", 0.9487, 0.191, 0.8548], ["O", 0.8139, 0.2929, 0.6966], ["La", 0.639, 0.5699, 0.6364], ["Ga", 0.3872, 0.3733, 0.5736], ["O", 0.6292, 0.219, 0.7392], ["Ga", 0.444, 0.9876, 0.5244], ["O", 0.0188, 0.7504, 0.861], ["O", 0.0671, 0.2134, 0.5455], ["O", 0.6715, 0.8304, 0.7893], ["Ga", 0.9426, 0.6361, 0.5979], ["O", 0.1225, 0.5134, 0.8622], ["O", 0.8383, 0.2945, 0.5541], ["O", 0.6255, 0.6236, 0.984], ["La", 0.7007, 0.8539, 0.5623], ["O", 0.787, 0.0363, 0.5514], ["O", 0.9216, 0.5548, 0.5483], ["La", 0.0382, 0.809, 0.7159], ["O", 0.1096, 0.5984, 0.9768], ["O", 0.9288, 0.7498, 0.7714], ["O", 0.8618, 0.4005, 0.8728], ["Ga", 0.1548, 0.9577, 0.4954], ["Ga", 0.2098, 0.5443, 0.7274], ["O", 0.9339, 0.1372, 0.6232], ["O", 0.8749, 0.4986, 0.7458], ["O", 0.3602, 0.5987, 0.7127], ["La", 0.2288, 0.6897, 0.8391], ["La", 0.0162, 0.9501, 0.6058], ["O", 0.7334, 0.9795, 0.7145], ["La", 0.0727, 0.886, 0.9139], ["O", 0.214, 0.1765, 0.7854], ["O", 0.1387, 0.2684, 0.8845], ["O", 0.8943, 0.8854, 0.4531], ["La", 0.4421, 0.5148, 0.9229], ["O", 0.6417, 0.9204, 0.6256], ["O", 0.4563, 0.9963, 0.7556], ["O", 0.4942, 0.8439, 0.5411], ["O", 0.4527, 0.6194, 0.6125], ["La", 0.5577, 0.7185, 0.8365], ["La", 0.7879, 0.3236, 0.7661], ["La", 0.7287, 0.3307, 0.9376], ["O", 0.3221, 0.1202, 0.6895], ["O", 0.8622, 0.5886, 0.6428], ["La", 0.9777, 0.7403, 0.5083], ["Ga", 0.0653, 0.2126, 0.7645], ["O", 0.7426, 0.9237, 0.9528], ["La", 0.4479, 0.0255, 0.6325], ["O", 0.8994, 0.785, 0.5779]]}, "definitions": "The barrier for holes is the channel's valence edge less the insulator's, and that for electrons is the insulator's conduction edge less the channel's. By our own rule, the glass's valence edge passes over one filled level for every 20 anions, which in oxides usually puts it 0.2 to 0.7 eV under the highest, and with nitrogen can put it further. Its conduction edge passes over up to as many empty levels that are spread over fewer than ten atoms.", "run_times": ["r²SCAN and HSE06 on the channel's crystal in our DFT code (8 atoms): 46 s on 16 vCPUs (Intel Xeon).", "melt, quench and vibrations of the glass with PET-MAD, 6 runs (100 atoms): 1,603 to 2,159 s each on 4 vCPUs (AMD EPYC).", "r²SCAN relaxation of the glass in our DFT code, 6 runs (100 atoms): 119 to 457 s each on 16 vCPUs (AMD EPYC, Intel Xeon).", "levels of the glass in our DFT code, once with HSE06 and twice with dielectric-dependent PBE0, 6 runs (100 atoms): 349 to 1,596 s each on 16 vCPUs (AMD EPYC, Intel Xeon).", "melt and quench of the insulator on the channel with PET-MAD, 10 runs (225 atoms): 536 to 1,262 s each on 16 vCPUs (AMD EPYC, Intel Xeon).", "r²SCAN relaxation of the stack in our DFT code, 10 runs (225 atoms): 290 to 1,063 s each on 16 vCPUs (AMD EPYC, Intel Xeon)."]}